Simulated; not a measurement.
{"formula": "MgZnSeS", "space_group": "P3m1", "property": "refractive index and optical absorption", "method": {"name": "r²SCAN by independent particles, moved to HSE06's gap, without excitons, local fields, phonons or spin–orbit coupling", "program": "dft", "known_error": "In our tests on 54 crystals with direct gaps over 1.2 eV, it missed the refractive index measured below the gap by 3% on average, while Abbe numbers were about a quarter too high, and absorption near the edge was often only half the measured."}, "notes": ["The onsets share the error of HSE06's gap. In our tests on 150 semiconductors to which it gave 1 to 4 eV, HSE06 missed the measured gap by 0.3 eV on average, and was up to about 1 eV too narrow in ionic ones.", "The remaining notes are on the crystal's structure and ground state.", "The gap in r²SCAN is typically 20 to 30% too narrow, by our tests."], "caution": "Some of these results are doubtful; see the notes after them.", "values": {"refractive_index_at_long_wavelengths": 2.19, "electronic_permittivity": 4.81, "refractive_index_at_589_nm": 2.29, "refractive_index_at_589_nm_by_polarisation": {"across c": 2.28, "along c": 2.31}, "birefringence_at_long_wavelengths": 0.024, "birefringence_at_589_nm": 0.026, "abbe_number": 16, "onset_of_direct_absorption_at_1_per_μm_eV": 2.97, "onset_above_band_gap_eV": 0.11, "onset_of_direct_absorption_at_10_per_μm_eV": 4.39, "direct_absorption_at_589_nm_per_μm": 0, "efficiency_of_an_ideal_solar_cell_0.5_μm_thick_by_direct_absorption_percent": 4.8}, "structure": {"cell": {"a": 3.995, "c": 6.586}, "sites": [["Mg", "1a", 0, 0, 0], ["Zn", "1b", "1/3", "2/3", 0.4793], ["Se", "1b", "1/3", "2/3", 0.8512], ["S", "1a", 0, 0, 0.3727]], "relaxed_in": "r²SCAN", "starting_structure": "a calculated one from the Open Quantum Materials Database"}, "ground_state": {"method": "r²SCAN", "program": "dft", "energy_above_hull_meV_per_atom": 86, "magnetic_order": "none"}, "notes_on_the_results": {"notes": ["Every transition is moved up by 0.54 eV, which makes the least direct gap 2.86 eV, as in HSE06. That is also its band gap.", "The transition across r²SCAN's least direct gap, at Γ, is allowed: its Kane energy 2|p|²/m is 3.02 eV, as a mean over polarisations (4.5 across c and 0.00 along c). That is summed over the 2 transitions within about 0.03 eV of the lowest.", "Some polarisation reaches 1 per μm at 2.91 eV, and at 3.11 eV all of them do, a spread of 0.20 eV. By axis, it is first reached at 2.91 eV across c and 3.11 eV along c.", "Up to 10 eV, the mean ε₂, smoothed, has peaks of 9.7 at 6.3 eV, 8.0 at 7.2 eV and 9.0 at 8.0 eV.", "Sunlight (AM1.5G) offers 2.7 mA/cm² above the band gap of 2.86 eV, of which a film 500 nm thick on a mirror, with no reflection at its front, absorbs 2.1. With only the radiative loss of a perfect absorber with that gap, a film's efficiency would be 4.8%.", "Spin–orbit coupling, which is left out, narrows the least direct gap by 0.12 eV, and may move the onsets by as much. The Abbe number would be lower, with the edge so near to blue light."]}, "run_times": {"this_property": ["HSE06 single point (4 atoms, 144 k-points): 9 s on 16 vCPUs (AMD EPYC).", "r²SCAN single point with independent-particle optics, 2 runs (4 atoms, 240 k-points): 9 s (1 k-point for the optics, 8 empty bands) and 62 s (18 empty bands) on 4 vCPUs (AMD EPYC).", "Together these used 7.1 vCPU-minutes."]}}